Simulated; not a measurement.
{"formula": "BaSbO(BO3)", "space_group": "Pnma", "property": "point defect", "of": {"defect": "interstitial H"}, "method": {"name": "HSE06 supercell at one k-point, with the atoms held where r²SCAN left them after a search in PBEsol, and corrected for its size", "program": "VASP 6.6.1, with our DFT code for the band gap and the permittivities, and pydefect 0.10.1 for the correction", "known_error": "Hydrogen's levels were 0.09 eV from measured ones on average in eight semiconductors, though in wide gaps it came out deep where a shallow state is also seen."}, "notes": ["Charges from +1 to −1 were calculated, in a supercell of 56 atoms whose images lie 10.0 Å apart. There, at one mean-value k-point, away from Γ, VASP relaxed eleven defect structures with PBEsol, and then, with r²SCAN, the best at each charge that the defect held. A relaxation stops, often at its first step in the second functional, once it is predicted to gain under 4 meV more in the first or 8 meV in the second, and that gain is counted. One that runs out of steps may have up to 50 meV left. The size correction (after Kumagai and Oba) uses a static permittivity of 7 to over 200 by axis.", "Only its likeliest places were calculated, so a lower one may have been missed. Only the nearest neighbours are listed, so longer bonds may be left out.", "The remaining notes are on the crystal's structure and ground state.", "The gap in r²SCAN is typically 20 to 30% too narrow, by our tests."], "caution": "Some of these results are doubtful; see the notes after them.", "structure": {"cell": {"a": 8.662, "b": 5.076, "c": 9.824}, "sites": [["Ba", "4c", 0.0063, 0.25, 0.1883], ["Sb", "4c", 0.1964, 0.25, 0.5523], ["B", "4c", 0.298, 0.25, 0.9511], ["O", "4c", 0.3036, 0.25, 0.0908], ["O", "4c", 0.4132, 0.25, 0.5802], ["O", "8d", 0.2061, 0.5101, 0.3856]], "relaxed_in": "r²SCAN", "starting_structure": "a guess, made by putting other elements into another crystal's structure, and relaxing or resizing it with learned potentials"}, "values": {"host_band_gap_eV": 4.83, "stable_charges": [1, -1], "transition_levels": [{"charges": "+1/-1", "above_valence_band_eV": 3.33, "below_conduction_band_eV": 1.5}]}, "ground_state": {"method": "r²SCAN", "program": "our DFT code", "energy_above_hull_meV_per_atom": 0, "magnetic_order": "none"}, "notes_on_the_results": {"notes": ["VASP then ran HSE06 on three of the defect's structures and on the perfect cell, with the atoms held. Those are the states that were stable in r²SCAN or might become so, and the hybrid hasn't tested any other charge. The valence-band top is the perfect cell's highest level, moved by r²SCAN's step from its k-point to the true top, and the gap of 4.8 eV is HSE06's by our DFT code. These values leave out spin–orbit coupling, which narrows the ground state's gap by 0.02 eV.", "As the Fermi level rises through the gap, the defect's charge goes from +1 to −1. (+1/−1) lies 3.33 eV above the valence-band top and 1.50 eV below the conduction-band bottom. It takes more than one electron at once (negative U), and there the charge 0 lies 0.66 eV higher.", "Counting from the valence-band top, the study from r²SCAN's energies, in the same gap, has (+1/−1) at 3.21 eV.", "At a charge of +1, it has 1 O at 0.99 Å. At a charge of −1, it has 1 Sb at 1.79 Å.", "HSE06 often makes so wide a gap too narrow, by a few tenths of an eV or, in the widest, by over 2 eV, so levels may lie further from one edge or both than is given, and one just inside the true gap may be missed."]}, "run_times": {"this_property": ["Our DFT code, r²SCAN single point (28 atoms, 24 k-points): 21 s on 4 vCPUs (Intel Xeon).", "Our DFT code, HSE06 single point with band energies (28 atoms, 18 k-points, bands at 3 k-points): 99 s on 16 vCPUs (Intel Xeon).", "Our DFT code, r²SCAN single point with band energies (28 atoms, 54 k-points, bands at 4 k-points): 33 s on 4 vCPUs (Intel Xeon).", "Our DFT code, r²SCAN DFPT Γ-point phonons, permittivity and Born charges with their ground state (28 atoms, 24 k-points, further k-points of its own for the field's response): 96 s on 16 vCPUs (Intel Xeon).", "pydefect, finite-size charge corrections, 15 runs: 3 to 5 s each on 4 vCPUs, summing to 61 s.", "Its runs, timed or not, include those on the perfect crystal, and the semilocal search for the defect's structures."]}}